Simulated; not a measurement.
{"molecule": "InMe2(OtBu)", "what": "The cross section and rate for the ionisation of (tert-butoxo)dimethylindium by electrons, with its polarisability, in the gas", "formula": "C6H15InO", "ligands": {"Me": "methyl", "OtBu": "tert-butoxo"}, "about": "Each species is calculated as one molecule in vacuum, in its lowest form found. Molecules are chosen to fill series, and some have never been made.", "series": ["The ions of MMe2(OtBu), in the gas", "The ions of In(OtBu)X2, in the gas", "The ions of InMe2X, in the gas"], "method": {"structure": "The lowest form found of the neutral, a singlet, from starts that the learned potential OrbMol-v2 proposed. It was relaxed in ωB97X-D3(BJ), in PySCF.", "cross_section": "The binary-encounter-Bethe (BEB) model of Kim and Rudd (Phys. Rev. A 50, 3954), a formula with no fitted constant, on the binding and kinetic energies of Hartree–Fock orbitals from PySCF 2.15.1. Those are in def2-TZVP. The level with the largest share (94%) of the orbital that ωB97X-D3(BJ)'s ion lacks is moved to ωB97M-V's vertical ionisation energy, as is any that lies above that, and the others keep Hartree–Fock's energies, which are often too deep. The rates depend strongly on those levels, so they're rougher than the peak. It's the total over all the ions that a collision gives, but leaves out excitation followed by autoionisation. Orbitals of like energies are listed together. Atoms beyond Ne have that basis uncontracted, and SBKJC core potentials, after Huo and Kim (Chem. Phys. Lett. 319, 576). Ionisation from those cores is left out.", "on_G₀W₀'s_levels": "The same sum, on ωB97X-D3(BJ)'s orbitals in that basis, with their binding energies from PySCF's G₀W₀ (density-fitted, by analytic continuation), and with no level moved. Each estimates a band of the photoelectron spectrum, without spin–orbit coupling, though beyond about 20 eV a real band often breaks up into satellites. Levels that DFT puts deeper than 40 eV only keep DFT's energies, and are marked so. A level's make-up is Löwdin's, in the free atoms' orbitals.", "dipole_and_polarisability": "ωB97M-V without its VV10 term, in PySCF, with all electrons in x2c-TZVPPall and diffuse functions. The polarisability is the electronic part alone, from the dipole in small static fields."}, "checks_against_measurements": ["On 13 measured peak cross sections of main-group molecules (etchants, CO2 and halides of Si, Ga, Ge and Sn), BEB on Hartree–Fock's levels is off by a mean of 1.54 Å² (20.6%), and it misses the limits that were set beforehand (20% in values, 50% in their differences, and 85% of those with the right sign). Its mean signed error is -9.8%, and its largest is 3.71 Å². Its differences between related molecules are 38% off, and 10 of the 11 that are clearly not zero have the right sign. On those 13, BEB on G₀W₀'s levels is off by 22.7%, and misses the limits too. On 7 more (alcohols, oxides of nitrogen and C2H2), which are too few to judge, the two are off by 12.5% and 20.6%, or 16.1% and 19.5% with a rough value for SiMe4.", "The rates, and the cross sections away from the peak, aren't checked.", "On 240 measured photoelectron bands up to 20 eV, of 50 small closed-shell molecules with no metal (matched in order), G₀W₀ is off by a mean of 0.24 eV (1.6%) and at most 1.0 eV, which passes the limit of 3% that was set beforehand. On 58 measured first bands of closed shells, many with heavy atoms, G₀W₀ is off by a mean of 0.15 eV (1.3%) and at most 0.5 eV, which passes the limit of 3% that was set beforehand. Radicals' aren't checked.", "On 16 measured polarisabilities (of hydrides, halides, three metallocenes and OsO4), ωB97M-V is off by a mean of 0.31 Å³ (3.6%), which passes the limit of 6% that was set beforehand, as do its trends. It had no case like this one, so this counts as unchecked."], "doubts": ["Some of these results are doubtful; see the notes after them."], "vertical_ionisation_energy_eV": {"ωB97M-V": 8.89, "PBE0-D3(BJ)": 8.61, "r²SCAN-D4": 8.42, "B2GP-PLYP-D3(BJ)": 8.98}, "Hartree–Fock_orbitals_[binding_eV,kinetic_eV,electrons]": [[10.1, 36.3, 2], [10.6, 47.7, 2], [10.7, 53.3, 2, "moved to the ionisation energy"], [12.4, 35.3, 2], [13.0, 37.4, 4], [13.6, 28.5, 2], [13.9, 32.6, 2], [14.7, 27.2, 8], [15.0, 26.1, 4], [16.4, 29.3, 4], [16.6, 33.1, 2], [19.8, 42.4, 2], [24.6, 41.8, 4], [25.1, 35.3, 4], [27.1, 98.5, 2], [27.7, 117.0, 8], [28.5, 60.7, 2], [34.9, 66.7, 2], [96.9, 89.6, 6], [144.2, 59.7, 2], [305.2, 435.9, 12], [557.6, 794.5, 2]], "BEB_cross_section_Å²": {"10 eV": 0.139, "12 eV": 0.757, "15 eV": 2.38, "20 eV": 7.2, "30 eV": 14.2, "50 eV": 20.5, "70 eV": 22.0, "100 eV": 21.7, "200 eV": 17.6, "500 eV": 10.5, "1000 eV": 6.46}, "its_peak": {"eV": 78, "Å²": 22.1}, "BEB_rate_coefficient_for_Maxwellian_electrons_m³_per_s": {"kT = 2 eV": {"value": 4.5e-16, "with_the_methods'_highest_and_lowest_ionisation_energies": [4.4e-16, 5.1e-16]}, "kT = 3 eV": {"value": 3.7e-15, "with_the_methods'_highest_and_lowest_ionisation_energies": [3.7e-15, 4e-15]}, "kT = 5 eV": {"value": 2.6e-14, "with_the_methods'_highest_and_lowest_ionisation_energies": [2.6e-14, 2.7e-14]}, "kT = 10 eV": {"value": 1.4e-13, "with_the_methods'_highest_and_lowest_ionisation_energies": [1.4e-13, 1.4e-13]}}, "on_G₀W₀'s_levels": {"G₀W₀_levels_[binding_eV,kinetic_eV,electrons,make-up]": [[9.2, 55.1, 4, "60% O 2p, 29% C 2p"], [9.8, 36.8, 2, "67% C 2p"], [11.7, 40.2, 2, "51% C 2p, 20% O 2p"], [12.0, 36.7, 4, "56% C 2p, 28% H 1s"], [12.9, 29.2, 2, "57% C 2p, 42% H 1s"], [13.2, 30.3, 2, "55% C 2p, 25% H 1s"], [13.8, 27.7, 8, "57% C 2p, 35% H 1s"], [14.1, 26.3, 4, "58% C 2p, 35% H 1s"], [15.1, 29.0, 4, "63% C 2p, 24% H 1s"], [15.4, 33.8, 2, "52% C 2p"], [17.8, 44.0, 2, "29% C 2p, 23% C 2s"], [21.7, 46.5, 4, "43% C 2s, 34% H 1s"], [22.1, 36.9, 4, "46% C 2s, 32% H 1s"], [23.8, 104.3, 4, "78% In 4d"], [24.1, 120.5, 4, "99% In 4d"], [24.3, 104.3, 2, "84% In 4d"], [24.6, 56.9, 2, "41% C 2s, 21% In 4d"], [29.2, 65.9, 2, "57% O 2s"], [84.7, 89.8, 6, "100% In 4p", "DFT's"], [127.9, 60.5, 2, "99% In 4s", "DFT's"], [279.3, 435.5, 12, "99% C 1s", "DFT's"], [521.4, 793.9, 2, "100% O 1s", "DFT's"]], "BEB_cross_section_Å²": {"10 eV": 0.204, "12 eV": 0.956, "15 eV": 3.37, "20 eV": 8.93, "30 eV": 16.8, "50 eV": 23.4, "70 eV": 24.9, "100 eV": 24.3, "200 eV": 19.5, "500 eV": 11.6, "1000 eV": 7.11}, "its_peak": {"eV": 75, "Å²": 24.9}, "BEB_rate_coefficient_for_Maxwellian_electrons_m³_per_s": {"kT = 2 eV": 6e-16, "kT = 3 eV": 4.9e-15, "kT = 5 eV": 3.2e-14, "kT = 10 eV": 1.7e-13}, "agreement": "Its first level, at 9.17 eV, is 3% above ωB97M-V's vertical ionisation energy. Its peak is 13% above that on Hartree–Fock's levels, and its rate at kT = 3 eV is 30% above theirs."}, "in_ωB97M-V": {"dipole_moment_D": 1.97, "mean_polarisability_Å³": 17.5}, "atoms_in_ωB97X-D3(BJ)_Å": "In 0.000 0.000 0.000; C 1.381 0.841 -1.386; H 0.823 1.351 -2.186; H 2.072 1.560 -0.922; H 1.961 0.030 -1.850; C -0.480 0.385 2.047; H 0.011 -0.366 2.685; H -0.131 1.381 2.357; H -1.564 0.317 2.217; C -3.238 -1.417 -0.194; C -1.998 -2.276 -0.479; C -1.548 -2.996 0.801; C -2.318 -3.306 -1.568; O -0.953 -1.461 -0.979; H -3.020 -0.669 0.587; H -4.088 -2.027 0.153; H -3.541 -0.884 -1.109; H -1.332 -2.270 1.602; H -0.634 -3.577 0.600; H -2.323 -3.685 1.174; H -2.616 -2.791 -2.494; H -1.424 -3.911 -1.786; H -3.134 -3.981 -1.261", "notes_on_the_results": {"doubts": ["In PBE0-D3(BJ) and r²SCAN-D4, InMe2(OtBu)⁺ at the neutral's structure slid away from the electronic state that it started in."]}, "run_times": ["ωB97X-D3(BJ) relaxations of a neutral species, with its vibrations, and its single points in four functionals and with spin–orbit coupling, and its ions at that structure, its Hartree–Fock orbitals and its dipole in small fields, in PySCF (23 atoms): 1,885 s on 8 vCPUs (AMD EPYC).", "ωB97X-D3(BJ) single points of a neutral and its cation, with the neutral's Hartree–Fock orbitals and G0W0 levels, in PySCF (23 atoms): 305 s on 8 vCPUs (AMD EPYC)."]}